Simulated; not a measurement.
{"defect": "a vacancy of O", "place": "3.8 Å from the electrode's outer plane at interface 1, in the amorphous Al₂O₃", "stack": "amorphous Al₂O₃ between W(110) electrodes with 6.2 more O per nm²", "series": ["A vacancy of O, in a stack of amorphous Al₂O₃ between W(110) electrodes with 6.2 more O per nm², by its depth"], "model": "The clean cell has 259 atoms and an area of 114 Å², with sides of 10.4 and 11.0 Å. It repeats the electrode and the oxide with no vacuum, so it's a shorted capacitor with two interfaces, whose outer planes of metal are 19.1 Å apart. The electrode is 5 atomic planes of bcc W(110). It has r²SCAN's lattice. The oxide has 7 O atoms beyond its formula for each interface. So thin a glass lies partly in layers along the electrodes. The learned potential PET-MAD melted the oxide and cooled it over 19 ps to its bulk's density, with springs that kept the electrode whole and the layers from mixing. r²SCAN took the lowest of 3 such stacks, tried 14 local disturbances on it (none of the last round lowered it by over 0.06 eV), and relaxed its atoms and period. It is one model, and a real interface has many structures. A barrier comes from a straight line through the oxide's inner potentials, extended towards the metal, though in a glass they can bend. ", "method": "Plane-wave PAW DFT, with waves that fade out about a cutoff of 510 eV and end at 561, a shifted 2×2×1 k-mesh and 0.2 eV of Gaussian smearing, extrapolated to none. The meta-GGA r²SCAN and the screened hybrid HSE06 each relaxed all the atoms, and the meta-GGA LAK is a single point on r²SCAN's structures. Each functional's last run had a search for lower electronic states, and a free spin unless a note says otherwise. A hybrid gives the oxide the widest gap of these, and is the least suited to the metal. The learned potential PET-MAD relaxed 14 starts at this site. r²SCAN relaxed 4 of the resulting forms and the unrelaxed site, and then the lowest with its ions moved as for a higher and a lower charge. HSE06 began from r²SCAN's lowest, from any near rival of another charge, from the unrelaxed site, and with those moves if a level lay near the Fermi level. Before r²SCAN's lowest form was chosen, another learned potential relaxed 64 distortions of the best so far, which gave no new form to try. The lattice is the clean stack's. Every formation energy includes r²SCAN's step to a 4×4×1 mesh, which is +0.02 eV. The oxide's band edges are its bulk's in the same functional, lined up by the potential at its inner atoms. A glass's lie in the tails of its bands. The cell is neutral, so any charge on the defect comes from the electrodes, whose Fermi level sets it. Every value is for this cell's 8.8 × 10¹³ defects per cm², with no correction to a lone defect. Inside the oxide that density favours smaller charges, lowers a positive defect's levels and raises a negative one's. No value has vibrations or temperature.", "known_errors": "Against 10 measured barriers for electrons, in stacks with stoichiometric interfaces, HSE06 was 1.34 eV off on average (42% of their size), mostly too low. That failed our check, as it did no better between like cases than predicting no change. Against 8 measured barriers for electrons, in stacks with oxidised interfaces, HSE06 was 0.80 eV off on average (25% of their size), mostly too low. That failed our check, as it did no better between like cases than predicting no change. A defect's shift of the barrier had the measured sign in 9 of 9 cases in HSE06, as a median over sites, though 7 of those medians were under 0.1 eV. No formation energy or size of a shift was checked. Where this model's barriers differ from a real gate's, a defect inside the oxide can take another charge there, and its energy differs by about its charge times that. In r²SCAN, doubling the cell's area (at one k-point) lowered the formation energies of charged defects inside the oxide by 0.07 to 0.21 eV in HfO₂ (four cases, averaging 3.5% of their mean size) and by 0.4 to 0.5 eV in SiO₂ (three, 23%). It moved two in amorphous Al₂O₃ by −0.1 and +0.7 eV, the second of which had rebuilt the small cell's glass, and two at an interface by up to 0.06 eV. A harder search, from other random starts, agreed within 0.02 eV in 22 of 23 sampled cases, and lowered one O vacancy in a glass by 1.4 eV (23%). Both used only PET-MAD. Further starts from another learned potential lowered 5 of 50 cases by over 0.1 eV, by a median of 0.4 eV (19%) and up to 4.8, and the method says whether this case had those. No search annealed, so a lower form can still be missed, above all in a glass.", "notes": ["It's only metastable here: a relaxation in which the vacancy hopped or its surroundings rebonded gave a lower formation energy, of about 6.35 eV in r²SCAN.", "In HSE06 and r²SCAN the bonding also changed over 5 Å from the defect (5 bonds), which is particular to this model, and the bands' shifts include that dipole. Atoms there moved by up to 0.9 Å, so in another cell the energy could differ by half an eV or more.", "The barrier's shift is this form's, and not the defect's in general. In r²SCAN another form, in which no atom has left its site, is 0.31 eV higher, and at this cell's density shifts it by +0.00 eV instead of −0.71.", "In HSE06, LAK and r²SCAN the program warned that some Bader basins are unstable, as they can be in a metal, so those atoms' charges are less sure.", "So the bands' shifts may include about that much of the stack's own rearrangement."], "conventions": "A formation energy exchanges atoms with O₂ molecules. Edges and peaks count from the Fermi level, and the near atoms' places from the defect, with z rising through the oxide from interface 1 to 2. The barrier runs from the Fermi level to the oxide's conduction edge, and HSE06's is for its own relaxed stack. The bands' shift fades towards a far electrode because the two are shorted. The barrier's shift follows that of the bands back to the nearer interface, and a positive one raises the electrode's effective work function. A peak is one in the density of Kohn–Sham states on the oxide's atoms near the defect, between −5 and +2.8 eV, and isn't a charge transition level. An orbital of both spins that lay wholly on those atoms would count as two states. The energy of moving this site's O atom elsewhere is the vacancy's formation energy plus that of the O in its new place, in a separate cell with r²SCAN's structure, so the two don't interact. A negative scavenging energy means that the electrode's interior would take it. An O that is added at the interface often takes another's site and pushes that one along it or into the oxide, so its energy depends on this model's structure.", "the_site_in_the_clean_stack_in_r²SCAN": [{"atom": "O157", "bonds_angstrom": ["Al 1.81", "Al 1.81", "Al 1.83"], "bader_charge": -1.72}], "formation_energy_eV": {"HSE06": 6.42, "LAK": 6.68, "r²SCAN": 6.78}, "scavenging_energies_eV": {"between the electrode's inner atoms": {"HSE06": 7.18, "LAK": 7.47, "r²SCAN": 7.15}}, "moving_its_O_to_the_nearer_interface_eV": {"HSE06": 2.24, "LAK": 2.38, "r²SCAN": 2.37}, "electron_barrier_of_the_clean_interface_eV": {"HSE06": 1.33, "LAK": 1.11, "r²SCAN": 1.11}, "agreement_of_the_functionals": {"formation_energy": "the same sign in all, with a spread of 0.36 eV, or 5% of its mean size", "shift_of_the_barrier": "the same sign in all, with a spread of 0.02 eV, or 3% of its mean size"}, "relaxed_structure": {"HSE06": {"bonds_angstrom": {"Al196": {"O251": 1.82, "O249": 1.85, "O191": 1.89, "O160": 1.91, "O99": 1.94}, "Al102": {"O181": 1.73, "O214": 1.75, "O195": 1.77, "O149": 1.82}, "Al163": {"O160": 1.71, "O242": 1.76, "O159": 1.76, "O195": 1.79}}, "distances_across_the_vacancy_angstrom": {"Al196–Al163": {"now": 3.12, "clean": 2.66}, "Al102–Al163": {"now": 3.49, "clean": 3.01}, "Al196–Al102": {"now": 4.16, "clean": 3.51}}, "new_bonds_between_host_atoms_angstrom": {"W66–O248": 2.53, "O101–Al165": 1.83, "Al126–O228": 2.15, "O191–Al196": 1.89}, "broken_bonds_angstrom": {"W77–O86": 3.36, "W78–O101": 2.94, "Al96–O195": 3.13, "O132–Al197": 2.38, "Al165–O228": 2.92, "O175–Al193": 2.7}, "largest_move_of_a_host_atom_angstrom": {"within 5 Å": 1.13, "beyond": 0.88}, "near_atoms_angstrom": {"O195": [-0.6, 0.68, 1.15], "Al102": [-1.17, 1.51, -0.3], "Al163": [0.13, -0.65, 2.11], "Al196": [1.76, -1.44, -0.43], "O160": [1.46, -1.5, 1.45], "O181": [-1.3, 1.05, -1.96], "O99": [0.16, -2.54, -0.49], "O249": [2.7, 0.13, -0.18], "O214": [-0.41, 3.06, -0.09], "O251": [1.67, -1.33, -2.24], "Al153": [-1.53, -2.63, -0.85], "O103": [-2.69, -1.73, 0.21], "O247": [1.52, 1.5, -2.43], "Al185": [-0.59, 1.75, 2.77], "O159": [0.65, 0.61, 3.22], "O149": [-2.86, 1.69, 0.35], "O242": [-1.26, -1.51, 2.78], "O191": [2.59, -3.09, -0.05]}}, "r²SCAN": {"bonds_angstrom": {"Al196": {"O251": 1.81, "O249": 1.84, "O160": 1.91, "O191": 1.91, "O99": 1.94}, "Al102": {"O181": 1.73, "O214": 1.75, "O195": 1.77, "O149": 1.82}, "Al163": {"O160": 1.71, "O242": 1.76, "O159": 1.76, "O195": 1.8}}, "distances_across_the_vacancy_angstrom": {"Al196–Al163": {"now": 3.12, "clean": 2.66}, "Al102–Al163": {"now": 3.49, "clean": 3.01}, "Al196–Al102": {"now": 4.12, "clean": 3.51}}, "new_bonds_between_host_atoms_angstrom": {"W66–O248": 2.59, "O101–Al165": 1.84, "Al126–O228": 2.11, "O191–Al196": 1.91}, "broken_bonds_angstrom": {"W77–O86": 3.35, "W78–O101": 2.93, "Al96–O195": 3.11, "Al165–O228": 2.92, "O175–Al193": 2.66}, "largest_move_of_a_host_atom_angstrom": {"within 5 Å": 1.12, "beyond": 0.88}}}, "other_minima_without_the_electronic_search": {"HSE06": [{"eV_higher": 0.41}, {"eV_higher": 0.64, "spin_in_the_oxide_muB": 0.9}], "r²SCAN": [{"eV_higher": 0.31}, {"eV_higher": 0.56, "spin_in_the_oxide_muB": 0.7}]}, "electrons": {"HSE06": {"oxide_edges_nearest_the_defect_in_the_clean_stack_eV": {"valence": -4.09, "conduction": 1.35}, "those_edges_as_the_layer_of_defects_shifts_them_eV": {"valence": -4.66, "conduction": 0.77}, "peaks_that_it_adds_in_that_gap": "none found", "bader_electrons_gained_by_the_electrode": 0.81, "bader_charges": {"Al196": 2.57, "Al102": 2.57, "Al163": 2.57}, "their_changes_from_the_clean_stack": {"Al196": -0.01, "Al102": -0.02, "Al163": 0.0}, "spin_on_the_near_atoms_muB": 0.0, "shift_of_the_oxide's_bands_eV_by_distance_from_that_interface": {"4 Å": -0.58, "8 Å": -0.43, "10 Å": -0.28, "13 Å": -0.21, "15 Å": -0.1}}, "LAK": {"oxide_edges_nearest_the_defect_in_the_clean_stack_eV": {"valence": -3.36, "conduction": 1.12}, "those_edges_as_the_layer_of_defects_shifts_them_eV": {"valence": -3.96, "conduction": 0.52}, "peaks_that_it_adds_in_that_gap": "none found", "bader_electrons_gained_by_the_electrode": 0.73, "bader_charges": {"Al196": 2.58, "Al102": 2.58, "Al163": 2.59}, "their_changes_from_the_clean_stack": {"Al196": -0.01, "Al102": -0.02, "Al163": 0.0}, "spin_on_the_near_atoms_muB": 0.0, "shift_of_the_oxide's_bands_eV_by_distance_from_that_interface": {"4 Å": -0.6, "8 Å": -0.45, "10 Å": -0.29, "13 Å": -0.22, "15 Å": -0.11}}, "r²SCAN": {"oxide_edges_nearest_the_defect_in_the_clean_stack_eV": {"valence": -3.25, "conduction": 1.13}, "those_edges_as_the_layer_of_defects_shifts_them_eV": {"valence": -3.83, "conduction": 0.54}, "peaks_that_it_adds_in_that_gap": "none found", "bader_electrons_gained_by_the_electrode": 0.87, "bader_charges": {"Al196": 2.58, "Al102": 2.58, "Al163": 2.58}, "their_changes_from_the_clean_stack": {"Al196": -0.01, "Al102": -0.02, "Al163": 0.0}, "spin_on_the_near_atoms_muB": 0.0, "shift_of_the_oxide's_bands_eV_by_distance_from_that_interface": {"4 Å": -0.59, "8 Å": -0.45, "10 Å": -0.28, "13 Å": -0.22, "15 Å": -0.11}}}, "run_times": ["search of the defect's forms with the learned potential PET-MAD, 3 runs (258 to 260 atoms): 245 to 399 s each on 16 vCPUs (AMD EPYC, Intel Xeon).", "relaxation with r²SCAN, 15 runs (259 to 260 atoms): 66 to 482 s each on 16 vCPUs (AMD EPYC, Intel Xeon).", "single point with r²SCAN, 10 runs (258 to 260 atoms): 133 to 1,462 s each on 32 vCPUs (AMD EPYC, Intel Xeon).", "relaxation with r²SCAN, 7 runs (258 atoms): 191 to 609 s each on 32 vCPUs (AMD EPYC, Intel Xeon).", "relaxations with a learned potential, and not DFT, 3 runs (258 to 260 atoms): 9 to 15 s each on one shared H100.", "single point with HSE06, 5 runs (258 to 260 atoms): 111 to 151 s each on one H200.", "relaxation with HSE06, 6 runs (258 to 259 atoms): 27 to 37 s each on one H200.", "single point with LAK, 6 runs (258 to 260 atoms): 511 to 1,173 s each on 32 vCPUs (AMD EPYC).", "survey of an interstitial's places with the learned potential PET-MAD, 2 runs (260 atoms): 129 to 174 s each on 16 vCPUs (AMD EPYC).", "single point with PBEsol, 3 runs (259 to 260 atoms): 203 to 425 s each on 32 vCPUs (AMD EPYC, Intel Xeon)."]}